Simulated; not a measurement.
{"material": "monolayer GeS on Bi(0001)", "family": "contacts to monolayer semiconductors", "design": {"channel": "GeS", "contact": "Bi", "face": null}, "system": "monolayer GeS on Bi(0001)", "channel": "GeS", "contact": "Bi", "contact_structure": "arsenic type", "contact_face": "(0001)", "method": "One unstrained sheet on a slab of the contact, relaxed in r²SCAN+rVV10 by our DFT code, with 0.1 eV of Gaussian smearing, from a structure that the learned potential PET-MAD had chosen and relaxed. The free sheet's HSE06 band edges, with spin–orbit shifts from r²SCAN in VASP, are placed by the electrostatic potential at the sheet's innermost atoms. The values are the cells' weighted mean.", "check_against_measurements": {"summary": "Against published spectra of 18 monolayers on clean conductors (such as those of Bruix et al.), hole barriers were 0.20 eV off (root mean square, and 0.64 at worst), and the change from one channel to another 0.13 eV off, while three monolayer transistors' electron barriers (Xing et al. and Liu et al.) were 0.16 to 0.63 eV under the calculated ones. The change from one contact to another is much less sure: in those spectra it was 0.23 eV off, no better than predicting no change (0.20), and in devices, mostly of thicker flakes that were calculated as one sheet, it was 0.34 eV off against 0.42, a gain that rests on one laboratory's series, with only 5 of 14 large calculated changes measured at half their size or more. One more measured contact gave no result, as its relaxation didn't settle. A later comparison, with one spectrum each of MoSSe, WSSe, PtTe₂, phosphorene, arsenene and PbI₂ (such as that of Sakano et al.), was worse: their hole barriers were 0.38 eV off (0.73 for phosphorene), and a change of channel 0.41 eV, against 0.73 for predicting none. Beyond those, only the dichalcogenides of Mo and W, PtSe₂, InSe and GaSe were compared. The other properties, the metallic compounds and most of the other contacts weren't.", "properties": {"electron barrier": {"bar": "missed, with an error of 0.23 eV in a change of contact in spectra, against 0.20 for predicting no change, though it met the bar in devices and, over all the spectra, for a change of channel", "least_change_taken_as_resolved": "0.45 eV"}, "hole barrier": {"bar": "missed, with an error of 0.23 eV in a change of contact in spectra, against 0.20 for predicting no change, though it met the bar in devices and, over all the spectra, for a change of channel", "least_change_taken_as_resolved": "0.45 eV"}}, "failed": {"a barrier's change between two contacts, against spectra": "an error in a change of 0.23 eV, against a bar of 0.40 and 0.20 for predicting no change, though it beat that against devices"}}, "limits": "This is an ideal, clean and static contact to an undoped sheet, unlike a metal that is evaporated straight onto one. The free sheet's edges are moved rigidly, which leaves out the contact's screening of the gap and the mixing of their states. Barriers read from transistors can be far lower. Only pure Fe, Co and Ni have spin, and no charge density wave is looked for, though a contact's free top layer can relax into one. The sheet can shift one thin slab's work function by up to about 0.3 eV.", "definitions": "The electron barrier is the sheet's conduction edge less the Fermi level, and the hole barrier the Fermi level less its valence edge. The spacing is between the two facing planes of atoms. The work of separation parts the two without letting either relax.", "free_sheet": {"structure": "puckered", "lattice_A": [3.532, 4.607], "ionisation_energy_eV": 5.555, "electron_affinity_eV": 3.155}, "values": {"electron_barrier_eV": 1.084, "hole_barrier_eV": 1.316, "work_function_of_slab_underside_eV": 4.151, "vacuum_level_change_on_adding_sheet_eV": 0.166, "rigid_work_of_separation_J_per_m2": 0.349, "spacing_between_outer_planes_A": 3.087}, "cells": [{"contact_thickness": "6 planes", "contact_strains": [0.0367, -0.032], "area_A2": 195.28, "weight": 0.5, "values": {"electron_barrier_eV": 1.089, "hole_barrier_eV": 1.311, "work_function_of_slab_underside_eV": 4.156, "vacuum_level_change_on_adding_sheet_eV": 0.165, "rigid_work_of_separation_J_per_m2": 0.348, "spacing_between_outer_planes_A": 3.087}, "largest_force_eV_per_A": 0.004, "structure_from_learned_potential": {"cell_A": [[7.065, 9.213, 0.0], [-14.13, 9.213, 0.0], [0.0, 0.0, 29.756]], "symbols": ["Ge", "Ge", "S", "S", "Ge", "Ge", "S", "S", "Ge", "Ge", "S", "S", "Ge", "Ge", "S", "S", "Ge", "Ge", "S", "S", "Ge", "Ge", "S", "S", "Ge", "Ge", "S", "S", "Ge", "Ge", "S", "S", "Ge", "Ge", "S", "S", "Ge", "Ge", "S", "S", "Ge", "Ge", "S", "S", "Ge", "Ge", "S", "S", "Bi", "Bi", "Bi", "Bi", "Bi", "Bi", "Bi", "Bi", "Bi", "Bi", "Bi", "Bi", "Bi", "Bi", "Bi", "Bi", "Bi", "Bi", "Bi", "Bi", "Bi", "Bi", "Bi", "Bi", "Bi", "Bi", "Bi", "Bi", "Bi", "Bi", "Bi", "Bi", "Bi", "Bi", "Bi", "Bi", "Bi", "Bi", "Bi", "Bi", "Bi", "Bi", "Bi", "Bi", "Bi", "Bi", "Bi", "Bi", "Bi", "Bi", "Bi", "Bi", "Bi", "Bi", "Bi", "Bi", "Bi", "Bi", "Bi", "Bi", "Bi", "Bi", "Bi", "Bi", "Bi", "Bi"], "positions_A": [[-4.863, 16.666, 20.01], [-3.154, 18.99, 22.738], [-4.913, 17.402, 22.327], [-3.143, 19.7, 20.429], [-1.363, 12.106, 20.12], [0.397, 14.391, 22.756], [-1.378, 12.785, 22.459], [0.38, 15.054, 20.431], [-1.371, 16.667, 20.082], [0.381, 19.021, 22.689], [-1.377, 17.398, 22.38], [0.374, 19.697, 20.359], [-1.388, 21.298, 20.05], [0.402, 23.641, 22.642], [-1.378, 22.044, 22.331], [0.402, 24.304, 20.305], [2.134, 12.086, 20.068], [3.916, 14.426, 22.661], [2.169, 12.79, 22.372], [3.913, 15.12, 20.336], [2.112, 16.69, 20.042], [3.887, 19.051, 22.674], [2.146, 17.42, 22.343], [3.928, 19.699, 20.327], [2.151, 21.296, 20.017], [3.907, 23.602, 22.741], [2.146, 22.01, 22.348], [3.944, 24.264, 20.413], [5.703, 7.491, 20.003], [7.467, 9.808, 22.652], [5.704, 8.208, 22.303], [7.472, 10.523, 20.334], [5.678, 12.108, 20.002], [7.428, 14.446, 22.662], [5.685, 12.825, 22.302], [7.444, 15.152, 20.343], [5.667, 16.764, 20.108], [7.441, 19.054, 22.736], [5.67, 17.442, 22.436], [7.441, 19.674, 20.391], [9.25, 12.114, 20.074], [10.995, 14.452, 22.662], [9.215, 12.851, 22.359], [10.97, 15.131, 20.334], [9.218, 16.772, 20.138], [11.023, 19.051, 22.67], [9.229, 17.446, 22.452], [10.981, 19.696, 20.332], [2.316, 8.372, 16.919], [1.053, 4.168, 16.987], [-0.267, -0.01, 16.973], [-0.902, 11.75, 16.901], [-2.171, 7.551, 16.898], [-3.435, 3.362, 16.961], [-4.143, 15.143, 16.912], [-5.384, 10.928, 16.899], [-6.676, 6.753, 16.917], [-8.592, 14.247, 16.948], [-9.86, 10.067, 16.921], [-6.668, 15.944, 15.323], [-7.921, 11.761, 15.319], [-9.215, 7.564, 15.315], [4.308, 10.073, 15.349], [3.01, 5.846, 15.354], [-12.412, 10.888, 15.369], [-5.965, 4.222, 15.358], [-0.207, 9.228, 15.316], [-1.458, 5.02, 15.352], [-3.435, 12.62, 15.328], [-4.72, 8.406, 15.306], [5.138, 7.538, 12.804], [-10.276, 12.564, 12.804], [-11.561, 8.376, 12.804], [1.927, 10.889, 12.804], [0.642, 6.701, 12.804], [-0.642, 2.513, 12.804], [-1.284, 14.239, 12.804], [-2.569, 10.051, 12.804], [-3.854, 5.863, 12.804], [-5.78, 13.401, 12.804], [-7.065, 9.213, 12.804], [-3.854, 15.076, 11.202], [-5.138, 10.889, 11.202], [-6.423, 6.701, 11.202], [0.0, 0.0, 11.202], [-8.35, 14.239, 11.202], [-9.634, 10.051, 11.202], [-3.211, 3.35, 11.202], [2.569, 8.376, 11.202], [1.284, 4.188, 11.202], [-0.642, 11.726, 11.202], [-1.927, 7.538, 11.202], [-6.423, 15.914, 8.608], [-7.707, 11.726, 8.608], [-8.992, 7.538, 8.608], [4.496, 10.051, 8.608], [3.211, 5.863, 8.608], [-12.203, 10.889, 8.608], [-5.78, 4.188, 8.608], [0.0, 9.213, 8.608], [-1.284, 5.026, 8.608], [-3.211, 12.564, 8.608], [-4.496, 8.376, 8.608], [-1.284, 14.239, 7.0], [-2.569, 10.051, 7.0], [-3.854, 5.863, 7.0], [-11.561, 8.376, 7.0], [-5.78, 13.401, 7.0], [-7.065, 9.213, 7.0], [-0.642, 2.513, 7.0], [5.138, 7.538, 7.0], [-10.276, 12.564, 7.0], [1.927, 10.889, 7.0], [0.642, 6.701, 7.0]]}, "structure_after_dft": {"cell_A": [[7.065, 9.213, 0.0], [-14.13, 9.213, 0.0], [0.0, 0.0, 29.756]], "symbols": ["Ge", "Ge", "S", "S", "Ge", "Ge", "S", "S", "Ge", "Ge", "S", "S", "Ge", "Ge", "S", "S", "Ge", "Ge", "S", "S", "Ge", "Ge", "S", "S", "Ge", "Ge", "S", "S", "Ge", "Ge", "S", "S", "Ge", "Ge", "S", "S", "Ge", "Ge", "S", "S", "Ge", "Ge", "S", "S", "Ge", "Ge", "S", "S", "Bi", "Bi", "Bi", "Bi", "Bi", "Bi", "Bi", "Bi", "Bi", "Bi", "Bi", "Bi", "Bi", "Bi", "Bi", "Bi", "Bi", "Bi", "Bi", "Bi", "Bi", "Bi", "Bi", "Bi", "Bi", "Bi", "Bi", "Bi", "Bi", "Bi", "Bi", "Bi", "Bi", "Bi", "Bi", "Bi", "Bi", "Bi", "Bi", "Bi", "Bi", "Bi", "Bi", "Bi", "Bi", "Bi", "Bi", "Bi", "Bi", "Bi", "Bi", "Bi", "Bi", "Bi", "Bi", "Bi", "Bi", "Bi", "Bi", "Bi", "Bi", "Bi", "Bi", "Bi", "Bi", "Bi"], "positions_A": [[-4.873, 16.679, 19.949], [-3.158, 18.958, 22.705], [-4.925, 17.387, 22.294], [-3.142, 19.662, 20.401], [-1.374, 12.15, 20.059], [0.402, 14.406, 22.687], [-1.376, 12.809, 22.432], [0.387, 15.088, 20.36], [-1.372, 16.698, 20.023], [0.39, 19.019, 22.626], [-1.366, 17.394, 22.346], [0.383, 19.69, 20.298], [-1.399, 21.271, 19.998], [0.394, 23.645, 22.564], [-1.376, 22.033, 22.286], [0.397, 24.297, 20.217], [2.118, 12.121, 19.993], [3.928, 14.427, 22.568], [2.173, 12.807, 22.32], [3.927, 15.132, 20.246], [2.125, 16.718, 19.98], [3.904, 19.066, 22.586], [2.164, 17.43, 22.3], [3.929, 19.714, 20.238], [2.146, 21.315, 19.964], [3.911, 23.621, 22.683], [2.147, 22.031, 22.317], [3.944, 24.289, 20.346], [5.675, 7.464, 19.924], [7.454, 9.785, 22.587], [5.687, 8.204, 22.234], [7.472, 10.502, 20.269], [5.689, 12.105, 19.936], [7.435, 14.416, 22.584], [5.682, 12.81, 22.25], [7.446, 15.118, 20.275], [5.695, 16.774, 20.052], [7.447, 19.066, 22.64], [5.677, 17.453, 22.396], [7.435, 19.702, 20.295], [9.266, 12.085, 20.019], [10.99, 14.421, 22.591], [9.212, 12.818, 22.314], [10.956, 15.087, 20.268], [9.213, 16.746, 20.089], [11.013, 19.05, 22.565], [9.223, 17.446, 22.404], [10.967, 19.715, 20.225], [2.375, 8.435, 16.887], [1.059, 4.212, 16.967], [-0.194, 0.026, 16.942], [-0.859, 11.705, 16.867], [-2.162, 7.546, 16.847], [-3.392, 3.371, 16.908], [-4.111, 15.107, 16.922], [-5.34, 10.882, 16.892], [-6.649, 6.73, 16.887], [-8.548, 14.282, 16.97], [-9.828, 10.069, 16.94], [-6.618, 15.954, 15.3], [-7.881, 11.778, 15.333], [-9.202, 7.559, 15.303], [4.385, 10.087, 15.283], [3.054, 5.875, 15.354], [-12.352, 10.933, 15.34], [-5.936, 4.2, 15.311], [-0.163, 9.199, 15.254], [-1.426, 5.03, 15.278], [-3.396, 12.595, 15.304], [-4.7, 8.385, 15.24], [5.138, 7.538, 12.841], [-10.276, 12.564, 12.841], [-11.561, 8.376, 12.841], [1.927, 10.889, 12.841], [0.642, 6.701, 12.841], [-0.642, 2.513, 12.841], [-1.284, 14.239, 12.841], [-2.569, 10.051, 12.841], [-3.854, 5.863, 12.841], [-5.78, 13.401, 12.841], [-7.065, 9.213, 12.841], [-3.854, 15.076, 11.236], [-5.138, 10.889, 11.236], [-6.423, 6.701, 11.236], [0.0, 0.0, 11.236], [-8.35, 14.239, 11.236], [-9.634, 10.051, 11.236], [-3.211, 3.35, 11.236], [2.569, 8.376, 11.236], [1.284, 4.188, 11.236], [-0.642, 11.726, 11.236], [-1.927, 7.538, 11.236], [-6.423, 15.914, 8.756], [-7.707, 11.726, 8.756], [-8.992, 7.538, 8.756], [4.496, 10.051, 8.756], [3.211, 5.863, 8.756], [-12.203, 10.889, 8.756], [-5.78, 4.188, 8.756], [0.0, 9.213, 8.756], [-1.284, 5.026, 8.756], [-3.211, 12.564, 8.756], [-4.496, 8.376, 8.756], [-1.284, 14.239, 7.143], [-2.569, 10.051, 7.143], [-3.854, 5.863, 7.143], [-11.561, 8.376, 7.143], [-5.78, 13.401, 7.143], [-7.065, 9.213, 7.143], [-0.642, 2.513, 7.143], [5.138, 7.538, 7.143], [-10.276, 12.564, 7.143], [1.927, 10.889, 7.143], [0.642, 6.701, 7.143]]}}, {"contact_thickness": "8 planes", "contact_strains": [0.0367, -0.032], "area_A2": 195.28, "weight": 0.5, "values": {"electron_barrier_eV": 1.078, "hole_barrier_eV": 1.321, "work_function_of_slab_underside_eV": 4.145, "vacuum_level_change_on_adding_sheet_eV": 0.167, "rigid_work_of_separation_J_per_m2": 0.35, "spacing_between_outer_planes_A": 3.086}, "largest_force_eV_per_A": 0.013, "structure_from_learned_potential": {"cell_A": [[7.065, 9.213, 0.0], [-14.13, 9.213, 0.0], [0.0, 0.0, 33.884]], "symbols": ["Ge", "Ge", "S", "S", "Ge", "Ge", "S", "S", "Ge", "Ge", "S", "S", "Ge", "Ge", "S", "S", "Ge", "Ge", "S", "S", "Ge", "Ge", "S", "S", "Ge", "Ge", "S", "S", "Ge", "Ge", "S", "S", "Ge", "Ge", "S", "S", "Ge", "Ge", "S", "S", "Ge", "Ge", "S", "S", "Ge", "Ge", "S", "S", "Bi", "Bi", "Bi", "Bi", "Bi", "Bi", "Bi", "Bi", "Bi", "Bi", "Bi", "Bi", "Bi", "Bi", "Bi", "Bi", "Bi", "Bi", "Bi", "Bi", "Bi", "Bi", "Bi", "Bi", "Bi", "Bi", "Bi", "Bi", "Bi", "Bi", "Bi", "Bi", "Bi", "Bi", "Bi", "Bi", "Bi", "Bi", "Bi", "Bi", "Bi", "Bi", "Bi", "Bi", "Bi", "Bi", "Bi", "Bi", "Bi", "Bi", "Bi", "Bi", "Bi", "Bi", "Bi", "Bi", "Bi", "Bi", "Bi", "Bi", "Bi", "Bi", "Bi", "Bi", "Bi", "Bi", "Bi", "Bi", "Bi", "Bi", "Bi", "Bi", "Bi", "Bi", "Bi", "Bi", "Bi", "Bi", "Bi", "Bi", "Bi", "Bi", "Bi", "Bi", "Bi", "Bi", "Bi", "Bi"], "positions_A": [[-4.87, 16.656, 24.118], [-3.169, 18.988, 26.86], [-4.925, 17.403, 26.436], [-3.158, 19.702, 24.554], [-1.377, 12.1, 24.245], [0.385, 14.386, 26.884], [-1.394, 12.782, 26.584], [0.366, 15.047, 24.56], [-1.386, 16.657, 24.205], [0.362, 19.023, 26.81], [-1.394, 17.397, 26.502], [0.353, 19.694, 24.478], [-1.406, 21.296, 24.162], [0.383, 23.647, 26.752], [-1.396, 22.054, 26.44], [0.388, 24.303, 24.413], [2.122, 12.082, 24.188], [3.908, 14.431, 26.777], [2.162, 12.79, 26.493], [3.898, 15.124, 24.454], [2.091, 16.687, 24.163], [3.868, 19.055, 26.796], [2.128, 17.423, 26.464], [3.909, 19.695, 24.448], [2.13, 21.29, 24.131], [3.887, 23.597, 26.865], [2.123, 22.012, 26.463], [3.931, 24.252, 24.537], [5.694, 7.495, 24.107], [7.46, 9.811, 26.763], [5.698, 8.215, 26.409], [7.467, 10.53, 24.446], [5.672, 12.113, 24.111], [7.417, 14.463, 26.768], [5.68, 12.838, 26.409], [7.43, 15.169, 24.45], [5.647, 16.776, 24.228], [7.426, 19.06, 26.862], [5.653, 17.449, 26.561], [7.429, 19.668, 24.516], [9.244, 12.12, 24.186], [10.983, 14.468, 26.768], [9.202, 12.869, 26.467], [10.955, 15.143, 24.441], [9.206, 16.79, 24.259], [11.021, 19.059, 26.786], [9.221, 17.456, 26.577], [10.976, 19.7, 24.448], [2.319, 8.37, 21.046], [1.054, 4.169, 21.111], [-0.264, -0.013, 21.098], [-0.897, 11.754, 21.028], [-2.168, 7.549, 21.023], [-3.433, 3.364, 21.083], [-4.133, 15.141, 21.034], [-5.377, 10.927, 21.021], [-6.665, 6.753, 21.043], [-8.591, 14.245, 21.068], [-9.854, 10.068, 21.047], [-6.662, 15.942, 19.444], [-7.915, 11.758, 19.438], [-9.206, 7.566, 19.438], [4.31, 10.072, 19.471], [3.01, 5.846, 19.473], [-12.409, 10.888, 19.493], [-5.964, 4.223, 19.475], [-0.205, 9.23, 19.441], [-1.456, 5.02, 19.47], [-3.427, 12.618, 19.448], [-4.713, 8.405, 19.426], [5.138, 7.538, 16.939], [-10.276, 12.564, 16.939], [-11.561, 8.376, 16.939], [1.927, 10.889, 16.939], [0.642, 6.701, 16.939], [-0.642, 2.513, 16.939], [-1.284, 14.239, 16.939], [-2.569, 10.051, 16.939], [-3.854, 5.863, 16.939], [-5.78, 13.401, 16.939], [-7.065, 9.213, 16.939], [-3.854, 15.076, 15.337], [-5.138, 10.889, 15.337], [-6.423, 6.701, 15.337], [0.0, 0.0, 15.337], [-8.35, 14.239, 15.337], [-9.634, 10.051, 15.337], [-3.211, 3.35, 15.337], [2.569, 8.376, 15.337], [1.284, 4.188, 15.337], [-0.642, 11.726, 15.337], [-1.927, 7.538, 15.337], [-6.423, 15.914, 12.801], [-7.707, 11.726, 12.801], [-8.992, 7.538, 12.801], [4.496, 10.051, 12.801], [3.211, 5.863, 12.801], [-12.203, 10.889, 12.801], [-5.78, 4.188, 12.801], [0.0, 9.213, 12.801], [-1.284, 5.026, 12.801], [-3.211, 12.564, 12.801], [-4.496, 8.376, 12.801], [-1.284, 14.239, 11.202], [-2.569, 10.051, 11.202], [-3.854, 5.863, 11.202], [-11.561, 8.376, 11.202], [-5.78, 13.401, 11.202], [-7.065, 9.213, 11.202], [-0.642, 2.513, 11.202], [5.138, 7.538, 11.202], [-10.276, 12.564, 11.202], [1.927, 10.889, 11.202], [0.642, 6.701, 11.202], [-3.854, 15.076, 8.612], [-5.138, 10.889, 8.612], [-6.423, 6.701, 8.612], [0.0, 0.0, 8.612], [-8.35, 14.239, 8.612], [-9.634, 10.051, 8.612], [-3.211, 3.35, 8.612], [2.569, 8.376, 8.612], [1.284, 4.188, 8.612], [-0.642, 11.726, 8.612], [-1.927, 7.538, 8.612], [-5.78, 4.188, 7.0], [0.0, 9.213, 7.0], [-1.284, 5.026, 7.0], [-8.992, 7.538, 7.0], [-3.211, 12.564, 7.0], [-4.496, 8.376, 7.0], [-12.203, 10.889, 7.0], [-6.423, 15.914, 7.0], [-7.707, 11.726, 7.0], [4.496, 10.051, 7.0], [3.211, 5.863, 7.0]]}, "structure_after_dft": {"cell_A": [[7.065, 9.213, 0.0], [-14.13, 9.213, 0.0], [0.0, 0.0, 33.884]], "symbols": ["Ge", "Ge", "S", "S", "Ge", "Ge", "S", "S", "Ge", "Ge", "S", "S", "Ge", "Ge", "S", "S", "Ge", "Ge", "S", "S", "Ge", "Ge", "S", "S", "Ge", "Ge", "S", "S", "Ge", "Ge", "S", "S", "Ge", "Ge", "S", "S", "Ge", "Ge", "S", "S", "Ge", "Ge", "S", "S", "Ge", "Ge", "S", "S", "Bi", "Bi", "Bi", "Bi", "Bi", "Bi", "Bi", "Bi", "Bi", "Bi", "Bi", "Bi", "Bi", "Bi", "Bi", "Bi", "Bi", "Bi", "Bi", "Bi", "Bi", "Bi", "Bi", "Bi", "Bi", "Bi", "Bi", "Bi", "Bi", "Bi", "Bi", "Bi", "Bi", "Bi", "Bi", "Bi", "Bi", "Bi", "Bi", "Bi", "Bi", "Bi", "Bi", "Bi", "Bi", "Bi", "Bi", "Bi", "Bi", "Bi", "Bi", "Bi", "Bi", "Bi", "Bi", "Bi", "Bi", "Bi", "Bi", "Bi", "Bi", "Bi", "Bi", "Bi", "Bi", "Bi", "Bi", "Bi", "Bi", "Bi", "Bi", "Bi", "Bi", "Bi", "Bi", "Bi", "Bi", "Bi", "Bi", "Bi", "Bi", "Bi", "Bi", "Bi", "Bi", "Bi", "Bi", "Bi"], "positions_A": [[-4.888, 16.684, 24.042], [-3.171, 18.961, 26.798], [-4.939, 17.39, 26.388], [-3.155, 19.665, 24.494], [-1.388, 12.153, 24.148], [0.388, 14.41, 26.775], [-1.39, 12.812, 26.521], [0.372, 15.092, 24.448], [-1.386, 16.703, 24.114], [0.377, 19.022, 26.716], [-1.38, 17.396, 26.437], [0.369, 19.694, 24.388], [-1.413, 21.274, 24.09], [0.381, 23.648, 26.654], [-1.389, 22.036, 26.377], [0.383, 24.301, 24.308], [2.104, 12.124, 24.081], [3.913, 14.43, 26.656], [2.159, 12.81, 26.408], [3.913, 15.135, 24.334], [2.112, 16.722, 24.069], [3.89, 19.069, 26.675], [2.15, 17.433, 26.39], [3.915, 19.718, 24.328], [2.132, 21.318, 24.055], [3.897, 23.624, 26.773], [2.134, 22.034, 26.408], [3.93, 24.293, 24.437], [5.661, 7.467, 24.016], [7.439, 9.788, 26.679], [5.672, 8.207, 26.326], [7.458, 10.504, 24.361], [5.675, 12.108, 24.028], [7.42, 14.418, 26.676], [5.667, 12.812, 26.344], [7.431, 15.118, 24.366], [5.682, 16.776, 24.141], [7.433, 19.068, 26.728], [5.662, 17.456, 26.485], [7.42, 19.706, 24.384], [9.252, 12.088, 24.112], [10.976, 14.424, 26.682], [9.198, 12.821, 26.407], [10.943, 15.09, 24.359], [9.198, 16.747, 24.178], [10.998, 19.053, 26.654], [9.208, 17.449, 26.493], [10.953, 19.718, 24.315], [2.373, 8.438, 20.978], [1.054, 4.217, 21.058], [-0.197, 0.028, 21.034], [-0.864, 11.706, 20.958], [-2.168, 7.548, 20.936], [-3.396, 3.372, 20.998], [-4.117, 15.109, 21.015], [-5.345, 10.883, 20.984], [-6.654, 6.733, 20.978], [-8.552, 14.285, 21.064], [-9.831, 10.072, 21.033], [-6.623, 15.956, 19.391], [-7.885, 11.782, 19.426], [-9.209, 7.562, 19.394], [4.383, 10.089, 19.372], [3.052, 5.877, 19.444], [-12.355, 10.937, 19.433], [-5.941, 4.202, 19.402], [-0.166, 9.201, 19.344], [-1.431, 5.032, 19.367], [-3.402, 12.598, 19.396], [-4.706, 8.388, 19.329], [5.138, 7.538, 16.938], [-10.276, 12.564, 16.938], [-11.561, 8.376, 16.938], [1.927, 10.889, 16.938], [0.642, 6.701, 16.938], [-0.642, 2.513, 16.938], [-1.284, 14.239, 16.938], [-2.569, 10.051, 16.938], [-3.854, 5.863, 16.938], [-5.78, 13.401, 16.938], [-7.065, 9.213, 16.938], [-3.854, 15.076, 15.329], [-5.138, 10.889, 15.329], [-6.423, 6.701, 15.329], [0.0, 0.0, 15.329], [-8.35, 14.239, 15.329], [-9.634, 10.051, 15.329], [-3.211, 3.35, 15.329], [2.569, 8.376, 15.329], [1.284, 4.188, 15.329], [-0.642, 11.726, 15.329], [-1.927, 7.538, 15.329], [-6.423, 15.914, 12.886], [-7.707, 11.726, 12.886], [-8.992, 7.538, 12.886], [4.496, 10.051, 12.886], [3.211, 5.863, 12.886], [-12.203, 10.889, 12.886], [-5.78, 4.188, 12.886], [0.0, 9.213, 12.886], [-1.284, 5.026, 12.886], [-3.211, 12.564, 12.886], [-4.496, 8.376, 12.886], [-1.284, 14.239, 11.28], [-2.569, 10.051, 11.28], [-3.854, 5.863, 11.28], [-11.561, 8.376, 11.28], [-5.78, 13.401, 11.28], [-7.065, 9.213, 11.28], [-0.642, 2.513, 11.28], [5.138, 7.538, 11.28], [-10.276, 12.564, 11.28], [1.927, 10.889, 11.28], [0.642, 6.701, 11.28], [-3.854, 15.076, 8.805], [-5.138, 10.889, 8.805], [-6.423, 6.701, 8.805], [0.0, 0.0, 8.805], [-8.35, 14.239, 8.805], [-9.634, 10.051, 8.805], [-3.211, 3.35, 8.805], [2.569, 8.376, 8.805], [1.284, 4.188, 8.805], [-0.642, 11.726, 8.805], [-1.927, 7.538, 8.805], [-5.78, 4.188, 7.192], [0.0, 9.213, 7.192], [-1.284, 5.026, 7.192], [-8.992, 7.538, 7.192], [-3.211, 12.564, 7.192], [-4.496, 8.376, 7.192], [-12.203, 10.889, 7.192], [-6.423, 15.914, 7.192], [-7.707, 11.726, 7.192], [4.496, 10.051, 7.192], [3.211, 5.863, 7.192]]}}], "run_times": ["starting structure from the learned potential PET-MAD, 2 runs (114 to 136 atoms): 34 to 47 s each on 16 vCPUs (AMD EPYC).", "r²SCAN+rVV10 relaxation in our DFT code, 2 runs (114 to 136 atoms): 956 to 1,449 s each on 60 vCPUs (AMD EPYC, Intel Xeon).", "r²SCAN+rVV10 single point in our DFT code, 2 runs (114 to 136 atoms): 158 to 317 s each on 60 vCPUs (AMD EPYC).", "r²SCAN+rVV10 single points on the whole and its two parts in our DFT code, 2 runs (114 to 136 atoms): 269 to 435 s each on 60 vCPUs (Intel Xeon)."]}